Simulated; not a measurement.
{"formula": "Ca2Ni3RhSb4", "space_group": "P-4m2", "property": "orbital make-up of the electronic states", "method": {"name": "r²SCAN, with Löwdin's projections of the states", "program": "our DFT code", "known_error": "In our tests on 61 crystals, our DFT code and VASP agreed within 0.05 eV on a centre and 1 point on a share nine times in ten, but another choice of orbitals often changes a share by 10 to 60% of itself, and typically moves a centre by 0.1 eV, or by 0.3 for an early metal's d and 0.7 for a metal's p."}, "notes": ["Our DFT code projects the states on free atoms' orbitals, made orthogonal by Löwdin's method, and our own script averages over energy, so counts and shares are approximate.", "A shell's centre is the mean energy of the middle 80% of its filled states, over all its element's atoms, and its marks are the means around their 10% and 90% points. Its count includes its share of the bonds, so a formally empty shell has one too.", "Energies are from the Fermi level, and states are counted down to −12 eV, or −17 for Sb 5s and Sb 5p. A shell may have gaps between its marks, so its centre is a mean and needn't be a level. Weight in a distant band can pull a mark far out, and the centre too.", "Densities of states are of both spins, and are converged to about 5%, except beside narrow peaks and in dips. Those at the Fermi level are averaged over about 0.1 eV, so beside a steep edge they take in its tail.", "The rest of the states lies in shells that aren't named, such as most elements' outer s, or in no orbital, as between the atoms. Most metals' empty p shells aren't projected on, so their neighbours' counts and shares take in part of that weight.", "The empty d shell of Ca is projected on for the shares, and not for the counts.", "The d shell of Ca is wide enough to take in part of the neighbours' states, so its weight at the Fermi level can be too high.", "These states are calculated without spin–orbit coupling, which would split Sb 5p."], "structure": {"cell": {"a": 4.442, "c": 10.182}, "sites": [["Ca", "2g", 0, 0.5, 0.2422], ["Ni", "1a", 0, 0, 0], ["Ni", "2g", 0, 0.5, 0.6233], ["Rh", "1b", 0.5, 0.5, 0], ["Sb", "1c", 0.5, 0.5, 0.5], ["Sb", "1d", 0, 0, 0.5], ["Sb", "2g", 0, 0.5, 0.8676]], "relaxed_in": "r²SCAN", "starting_structure": "a calculated one from the Alexandria database"}, "values": {"filled_shells": {"Ni 3d": {"electrons_per_atom": 9.0, "centre_eV": -1.95, "lower_mark_eV": -3.4, "upper_mark_eV": -0.9}, "Rh 4d": {"electrons_per_atom": 8.6, "centre_eV": -2.55, "lower_mark_eV": -4.4, "upper_mark_eV": -0.9}, "Sb 5s": {"electrons_per_atom": 1.7, "centre_eV": -10.03, "lower_mark_eV": -11.8, "upper_mark_eV": -4.9}, "Sb 5p": {"electrons_per_atom": 3.8, "centre_eV": -3.77, "lower_mark_eV": -6.2, "upper_mark_eV": -0.9}}, "states_at_the_fermi_level_per_eV_per_atom": 0.63, "mean_states_per_eV_per_atom_in_ranges_from_the_fermi_level": {"−1.5 to 0 eV": 0.8, "−0.3 to 0 eV": 0.66, "0 to 0.3 eV": 0.52, "0 to 1.5 eV": 0.4}, "shares_at_the_fermi_level_percent": {"Ni 3d": 33, "Sb 5p": 27, "Rh 4d": 16, "Ca 3d": 11, "Sb 5s": 5, "the rest": 7}, "states_at_the_fermi_level_per_eV_per_atom_of_its_element": {"Ca 3d": 0.35, "Ni 3d": 0.7, "Rh 4d": 1.04, "Sb 5s": 0.072, "Sb 5p": 0.43}}, "ground_state": {"method": "r²SCAN", "program": "our DFT code", "energy_above_hull_meV_per_atom": 30, "magnetic_order": "none"}, "notes_on_the_results": {"notes": ["Within 1.5 eV of the Fermi level the density of states, per eV and atom and averaged over about 0.1 eV, is highest (2.03) at the lower end of that range. Within 1.5 eV of the Fermi level it is lowest (0.27) at the upper end of that range."]}, "run_times": {"this_property": ["Our DFT code, r²SCAN single point with density of states, 2 runs (10 atoms, 256 k-points, 1,575-point k-mesh for the density of states): 24 to 68 s each on 16 vCPUs.", "Of these, the runs added for the analysis of the shells (methods run: r²SCAN) used 6.4 vCPU-minutes.", "Of these, the runs added for the analysis of the Fermi level (methods run: r²SCAN) used 18 vCPU-minutes.", "A calculation may also rest on runs that weren't added for it."]}}